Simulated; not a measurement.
{"formula": "K2Cd(CN)4", "space_group": "Fd-3m", "property": "relaxed structure and ground state", "method": {"name": "revPBE+D3", "program": "dft", "in_general": "The crystal is relaxed with density functional theory in a plane-wave PAW code, using revPBE+D3, with spin. That is revPBE, a GGA functional, with the D3(BJ) correction for dispersion forces. DFT starts from a learned potential's guess (PET-MAD or PET-OMat) where that lies near the starting structure, and from the starting structure too where the guess goes far. A few collinear magnetic orders are tried wherever a moment survives, and the relaxation keeps the starting symmetry unless such an order lowers it. All this is at 0 K, for perfectly ordered crystals, without zero-point energy, spin–orbit coupling or a Hubbard U."}, "structure": {"origin_choice": 2, "cell": {"a": 13.046}, "sites": [["K", "16c", 0, 0, 0], ["Cd", "8b", 0.375, 0.375, 0.375], ["C", "32e", 0.2768, 0.2768, 0.2768], ["N", "32e", 0.2249, 0.2249, 0.2249]], "relaxed_in": "revPBE+D3", "starting_structure": "a calculated one from the Materials Project", "before_relaxation": {"space_group": "Fd-3m", "origin_choice": 2, "cell": {"a": 13.063}, "sites": [["K", "16c", 0, 0, 0], ["Cd", "8b", 0.375, 0.375, 0.375], ["C", "32e", 0.2767, 0.2767, 0.2767], ["N", "32e", 0.2249, 0.2249, 0.2249]]}}, "values": {"volume_Å3_per_atom": 25.23, "density_g_per_cm3": 1.76, "formation_energy_eV_per_atom": -0.038, "band_gap_eV": 6.08, "least_direct_gap_eV": 6.15, "magnetic_order": "none"}, "notes_on_the_results": {"notes": ["Relaxed K₂Cd(CN)₄: space group Fd-3m, 22 atoms in the primitive cell, 25.23 Å³ per atom, 1.76 g/cm³", "Neighbours: K has 6 N at 2.97 Å [KN₆ octahedron, angles 77 to 103°]. Cd has 4 C at 2.22 Å [CdC₄ tetrahedron]. C has 1 N at 1.17 Å and 1 Cd at 2.22 Å (N–C–Cd 180°). N has 1 C at 1.17 Å and 3 K at 2.97 Å.", "Formation energy: −0.038 eV per atom, from bcc K (space group Im-3m), hcp Cd (space group P6_3/mmc), graphite (space group P6_3/mmc) and N₂ molecules.", "Magnetism: no moments survive from a start with parallel spins.", "Band gap (revPBE+D3): 6.08 eV, indirect, from X to Γ. The least direct gap is 6.15 eV, at X."]}, "run_times": {"this_calculation": ["The learned potential PET-MAD, first guess at the structure, which DFT may not use (22 atoms): 13 s on 4 vCPUs (AMD EPYC).", "revPBE+D3 single point, 2 runs (22 atoms): 32 s (16 k-points, spin-polarised) and 38 s (4×4×4 k-mesh) on 4 vCPUs (Intel Xeon).", "revPBE+D3 relaxation (22 atoms, 16 k-points, 6 steps): 40 s on 4 vCPUs (Intel Xeon).", "revPBE+D3 single point with band energies, 3 runs (22 atoms, 16 k-points): from 11 s (bands at 18 k-points) to 21 s (bands at 6 k-points) on 4 vCPUs (Intel Xeon), summing to 46 s.", "s-dftd3, D3 dispersion energies at several volumes (22 atoms): 1 s on 4 vCPUs (AMD EPYC).", "Together these used 11 vCPU-minutes."]}}